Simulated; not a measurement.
{"formula": "Tl6In3Br14", "space_group": "P3", "property": "orbital make-up of the electronic states", "method": {"name": "r²SCAN+rVV10, with Löwdin's projections of the states", "program": "our DFT code", "known_error": "In our tests on 61 crystals, our DFT code and VASP agreed within 0.05 eV on a centre and 1 point on a share nine times in ten, but another choice of orbitals often changes a share by 10 to 60% of itself, and typically moves a centre by 0.1 eV, or by 0.3 for an early metal's d and 0.7 for a metal's p."}, "notes": ["Our DFT code projects the states on free atoms' orbitals, made orthogonal by Löwdin's method, and our own script averages over energy, so counts and shares are approximate.", "A shell's centre is the mean energy of the middle 80% of its filled states, over all its element's atoms, and its marks are the means around their 10% and 90% points. Its count includes its share of the bonds, so a formally empty shell has one too.", "Energies are from the valence-band top, and states are counted down to −17 eV. A shell may have gaps between its marks, so its centre is a mean and needn't be a level. Weight in a distant band can pull a mark far out, and the centre too.", "The shares of the highest filled and the lowest empty state are means over any states that are degenerate with them. Those within 0.3 eV can differ, since a flatter band nearby can outweigh that state.", "The rest of the states lies in shells that aren't named, such as most elements' outer s, or in no orbital, as between the atoms.", "These states are calculated without spin–orbit coupling, which would split Br 4p, In 5p and Tl 6p.", "The remaining notes are on the crystal's structure and ground state.", "r²SCAN+rVV10 can choose the wrong magnetic order, or give one to a crystal that really has none."], "caution": "The crystal's structure or ground state is in some doubt; see the notes after the results.", "structure": {"cell": {"a": 11.803, "c": 6.473}, "sites": [["Tl", "3d", 0.0154, 0.4617, 0], ["Tl", "3d", 0.3174, 0.2007, 0.5255], ["In", "1a", 0, 0, 0.0985], ["In", "1b", "1/3", "2/3", 0.5834], ["In", "1c", "2/3", "1/3", 0.2557], ["Br", "1a", 0, 0, 0.7088], ["Br", "1b", "1/3", "2/3", 0.195], ["Br", "3d", 0.0918, 0.232, 0.2252], ["Br", "3d", 0.1908, 0.7552, 0.7149], ["Br", "3d", 0.4263, 0.2454, 0.017], ["Br", "3d", 0.5165, 0.0921, 0.4936]], "relaxed_in": "r²SCAN+rVV10", "starting_structure": "a calculated one from the Alexandria database"}, "values": {"filled_shells": {"Tl 6s": {"electrons_per_atom": 2.0, "centre_eV": -4.93, "lower_mark_eV": -6.3, "upper_mark_eV": -2.0}, "Tl 6p": {"electrons_per_atom": 0.8, "centre_eV": null, "lower_mark_eV": null, "upper_mark_eV": -2.6}, "In 5s": {"electrons_per_atom": 1.1, "centre_eV": -6.45, "lower_mark_eV": -13.1, "upper_mark_eV": -0.8}, "In 5p": {"electrons_per_atom": 1.4, "centre_eV": null, "lower_mark_eV": null, "upper_mark_eV": -3.6}, "Br 4p": {"electrons_per_atom": 5.3, "centre_eV": -3.43, "lower_mark_eV": -5.5, "upper_mark_eV": -2.3}}, "shares_within_0.3_eV_of_the_valence_band_top_percent": {"Br 4p": 46, "In 5s": 45, "Tl 6p": 5, "Tl 6s": 1, "the rest": 3}, "shares_within_0.3_eV_of_the_conduction_band_bottom_percent": {"In 5s": 48, "Br 4p": 41, "Tl 6p": 6, "Tl 6s": 1, "the rest": 4}, "shares_of_the_highest_filled_state_percent": {"Br 4p": 47, "In 5s": 45, "Tl 6p": 4, "Tl 6s": 1, "the rest": 3}, "shares_of_the_lowest_empty_state_percent": {"In 5s": 48, "Br 4p": 40, "Tl 6p": 7, "Tl 6s": 1, "the rest": 4}}, "ground_state": {"method": "r²SCAN+rVV10", "program": "our DFT code", "energy_above_hull_meV_per_atom": 45, "magnetic_order": "antiferromagnetic"}, "notes_on_the_results": {"notes": ["Part of Tl 6p lies far down, among the s bands, which pull its lower mark down to −15.7 eV, and can pull its centre too, which comes out at −5.61 eV, so neither is given as a value.", "Part of In 5p lies far down, among the s bands, which pull its lower mark down to −16.1 eV, and can pull its centre too, which comes out at −7.48 eV, so neither is given as a value.", "The remaining notes are on the crystal's structure and ground state.", "The ground state's band edges weren't searched for again with spin–orbit coupling, so its gap with that may be too wide.", "In r²SCAN+rVV10, a gap as narrow as this crystal's is often half the real one, or less."]}, "run_times": {"this_property": ["Our DFT code, r²SCAN+rVV10 single point with density of states (46 atoms, 3×3×3 k-mesh, 180-point k-mesh for the density of states, spin-polarised): 29 min on 16 vCPUs (Intel Xeon)."]}}